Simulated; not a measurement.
{"material": "amorphous Mg₀.₆Y₀.₄O₁.₂ on GaN", "family": "amorphous insulators on GaN and silicon carbide", "design": {"channel": "GaN", "host": "Mg", "guest": "Y", "share": 0.4, "nitrogen": 0}, "what": "one cell of amorphous Mg₀.₆Y₀.₄O₁.₂", "formula": "Mg30Y20O60", "method": "Quenched from the melt with the learned potential PET-MAD, which also gave the vibrations, and relaxed with its cell in r²SCAN (our DFT code). The gap with vibrations is from one snapshot, so its difference from the gap at rest is noisy. A gap is at Γ. It passes over one filled level for every 20 anions, and up to as many empty ones that are spread over fewer than ten atoms. The optical permittivity is from r²SCAN in VASP.", "check_against_measurements": {"summary": "Barriers for holes were compared with 18 photoemission values from three groups, mostly of simple oxides on GaN. A change of insulator within one group's values was 0.63 eV off, against 1.03 eV for predicting no change, but among the metal oxides alone it was hardly better than predicting no change. Barriers for electrons failed the same check (1.6 eV off, no better than no change), and oxynitrides, the interface's own dipole and the other properties are unchecked.", "properties": {"barrier for holes": {"bar": "missed, with an error in a change of 0.63 eV, where 0.5 was allowed and predicting no change gives 1.03", "least_change_taken_as_resolved": "0.65 eV"}}, "failed": {"barrier for electrons": "an error in a change of 1.63 eV, against a bar of 0.50 and 1.60 for predicting no change"}}, "caveats": ["The hybrid's gaps of these glasses can miss those of real films by about 2 eV either way. Silica's is 9.9 eV against a measured 8.9 (Afanas'ev and Stesmans, 2000), and MgO's barriers on GaN are 2.3 eV for holes and 0.1 for electrons, against a measured 1.2 and 2.8 (Supardan and colleagues, 2019)."], "caution": "Some of these results are doubtful; see the notes after them.", "quench_ps": 14.1, "partly_crystallised": false, "density_g_cm3": 3.903, "optical_permittivity_zz": 3.322, "gap_ev": {"r2scan": 3.631, "hse06": 4.571, "dielectric_dependent_pbe0": 5.754, "dielectric_dependent_pbe0_with_vibrations": 5.393}, "cations": {"Mg": {"anions_around": 4.433, "median_bond_angstrom": 2.016}, "Y": {"anions_around": 6.15, "median_bond_angstrom": 2.272}}, "largest_force_left_ev_angstrom": 0.027, "structure_from_learned_potential": {"lattice_angstrom": [[11.388, 0.0, 0.0], [0.0, 11.388, 0.0], [0.0, 0.0, 11.388]], "sites_fractional": [["Y", 0.6433, 0.5998, 0.052], ["O", 0.8725, 0.8776, 0.7417], ["Y", 0.3106, 0.8322, 0.3147], ["Mg", 0.7799, 0.8569, 0.8865], ["Mg", 0.2396, 0.0958, 0.4012], ["Y", 0.0105, 0.8212, 0.3877], ["O", 0.7857, 0.1451, 0.3043], ["Mg", 0.7639, 0.2938, 0.8873], ["Mg", 0.202, 0.8901, 0.5669], ["O", 0.5538, 0.4743, 0.6358], ["Mg", 0.7891, 0.593, 0.8316], ["O", 0.5157, 0.7318, 0.1385], ["Y", 0.1283, 0.5715, 0.2245], ["Mg", 0.7632, 0.9893, 0.408], ["Mg", 0.7233, 0.5064, 0.2941], ["Mg", 0.7168, 0.9251, 0.6573], ["O", 0.9523, 0.5665, 0.7893], ["Y", 0.8456, 0.2665, 0.4447], ["Mg", 0.3607, 0.084, 0.6217], ["O", 0.5728, 0.244, 0.8862], ["O", 0.3799, 0.3594, 0.7458], ["O", 0.3039, 0.1751, 0.044], ["O", 0.3609, 0.4889, 0.4739], ["Mg", 0.2415, 0.3627, 0.3672], ["O", 0.8434, 0.9384, 0.0275], ["O", 0.7054, 0.4615, 0.9175], ["Mg", 0.709, 0.4894, 0.5798], ["O", 0.6279, 0.2728, 0.4832], ["O", 0.5621, 0.0159, 0.0486], ["O", 0.5244, 0.2304, 0.2041], ["O", 0.8625, 0.4388, 0.5347], ["O", 0.9355, 0.348, 0.9167], ["O", 0.1852, 0.0535, 0.6375], ["Y", 0.6348, 0.7785, 0.3056], ["Y", 0.5345, 0.4469, 0.8275], ["Mg", 0.273, 0.6919, 0.7618], ["O", 0.3535, 0.9639, 0.1782], ["Y", 0.9383, 0.3837, 0.701], ["O", 0.034, 0.6662, 0.0536], ["O", 0.2997, 0.4493, 0.2066], ["Mg", 0.7674, 0.7066, 0.5373], ["O", 0.9938, 0.2125, 0.5494], ["Y", 0.9694, 0.0432, 0.6558], ["O", 0.1099, 0.3186, 0.7327], ["Y", 0.3683, 0.5891, 0.0485], ["Mg", 0.2295, 0.4325, 0.7622], ["Y", 0.1794, 0.0588, 0.1522], ["O", 0.7434, 0.6546, 0.2051], ["Y", 0.0031, 0.7327, 0.6844], ["O", 0.4505, 0.409, 0.0121], ["Mg", 0.9497, 0.5329, 0.4147], ["O", 0.0414, 0.0863, 0.8336], ["O", 0.0251, 0.8964, 0.5558], ["Mg", 0.6045, 0.3071, 0.0565], ["O", 0.4189, 0.724, 0.679], ["O", 0.1464, 0.9592, 0.3197], ["Mg", 0.5166, 0.9373, 0.4823], ["O", 0.1717, 0.8258, 0.7339], ["O", 0.776, 0.2804, 0.7156], ["O", 0.9773, 0.6636, 0.2849], ["O", 0.829, 0.8803, 0.2859], ["O", 0.6821, 0.8511, 0.505], ["O", 0.214, 0.2149, 0.2726], ["Mg", 0.5071, 0.7745, 0.8146], ["O", 0.5387, 0.062, 0.6326], ["O", 0.2337, 0.6318, 0.9219], ["O", 0.9335, 0.6812, 0.5151], ["Y", 0.4878, 0.6323, 0.5343], ["O", 0.1944, 0.7439, 0.4482], ["Mg", 0.9831, 0.0219, 0.978], ["Mg", 0.3574, 0.2671, 0.9023], ["Mg", 0.4535, 0.8764, 0.065], ["Y", 0.2199, 0.9838, 0.8355], ["O", 0.6681, 0.5998, 0.4351], ["O", 0.5041, 0.6262, 0.9087], ["Mg", 0.6092, 0.1748, 0.3398], ["Y", 0.8835, 0.7552, 0.1293], ["O", 0.0312, 0.1628, 0.0722], ["Mg", 0.4364, 0.1067, 0.1337], ["O", 0.3943, 0.8856, 0.9011], ["Mg", 0.1681, 0.7647, 0.0215], ["O", 0.6336, 0.895, 0.8062], ["O", 0.0663, 0.4234, 0.1215], ["O", 0.7897, 0.064, 0.5656], ["Mg", 0.1539, 0.2207, 0.607], ["Y", 0.5246, 0.0509, 0.8539], ["O", 0.4716, 0.7753, 0.4041], ["Mg", 0.2153, 0.3201, 0.1105], ["O", 0.7807, 0.7044, 0.9631], ["O", 0.8628, 0.4021, 0.3002], ["Y", 0.9147, 0.3052, 0.1296], ["O", 0.294, 0.2317, 0.5055], ["O", 0.7573, 0.22, 0.0515], ["Y", 0.4455, 0.3423, 0.5619], ["O", 0.1277, 0.9288, 0.0075], ["Mg", 0.6716, 0.1768, 0.6242], ["O", 0.3543, 0.1165, 0.7974], ["O", 0.615, 0.4502, 0.1768], ["O", 0.2044, 0.3702, 0.9334], ["Mg", 0.2074, 0.5792, 0.5089], ["Mg", 0.4571, 0.3875, 0.1949], ["Mg", 0.0766, 0.2458, 0.8949], ["O", 0.2558, 0.7109, 0.1637], ["O", 0.7251, 0.632, 0.6815], ["O", 0.1807, 0.5744, 0.6766], ["Y", 0.7294, 0.0466, 0.1413], ["O", 0.1171, 0.4806, 0.4003], ["O", 0.344, 0.9741, 0.4787], ["O", 0.6019, 0.9962, 0.3304], ["Y", 0.0594, 0.5121, 0.9447]]}, "structure_after_r2scan": {"lattice_angstrom": [[11.704, 0.195, -0.135], [0.195, 11.14, 0.248], [-0.135, 0.248, 11.323]], "sites_fractional": [["Y", 0.6432, 0.604, 0.0571], ["O", 0.8748, 0.868, 0.7442], ["Y", 0.3079, 0.8234, 0.315], ["Mg", 0.7797, 0.8626, 0.8861], ["Mg", 0.2313, 0.0947, 0.4043], ["Y", 0.01, 0.8262, 0.3852], ["O", 0.7922, 0.1365, 0.3033], ["Mg", 0.76, 0.2965, 0.8831], ["Mg", 0.2007, 0.886, 0.567], ["O", 0.5501, 0.4423, 0.6298], ["Mg", 0.7872, 0.5886, 0.8359], ["O", 0.5161, 0.7299, 0.1434], ["Y", 0.1305, 0.5698, 0.2231], ["Mg", 0.7583, 0.9813, 0.4092], ["Mg", 0.7189, 0.4916, 0.3012], ["Mg", 0.729, 0.9105, 0.6528], ["O", 0.9458, 0.5713, 0.786], ["Y", 0.8584, 0.2657, 0.4297], ["Mg", 0.3535, 0.0816, 0.6145], ["O", 0.5772, 0.2528, 0.8812], ["O", 0.3724, 0.3938, 0.7686], ["O", 0.3156, 0.1793, 0.0529], ["O", 0.3524, 0.4798, 0.4868], ["Mg", 0.2486, 0.3616, 0.3747], ["O", 0.8496, 0.9412, 0.0233], ["O", 0.7002, 0.4599, 0.9319], ["Mg", 0.7023, 0.4409, 0.5759], ["O", 0.6709, 0.2914, 0.4645], ["O", 0.5661, 0.013, 0.0456], ["O", 0.5379, 0.226, 0.198], ["O", 0.8614, 0.4442, 0.5224], ["O", 0.932, 0.3529, 0.9138], ["O", 0.1856, 0.0493, 0.6348], ["Y", 0.6346, 0.7653, 0.3096], ["Y", 0.5386, 0.4685, 0.8222], ["Mg", 0.2771, 0.6882, 0.7635], ["O", 0.3613, 0.9576, 0.1802], ["Y", 0.9345, 0.389, 0.6948], ["O", 0.0323, 0.6725, 0.0504], ["O", 0.303, 0.4468, 0.2095], ["Mg", 0.7633, 0.6751, 0.5456], ["O", 0.9883, 0.2114, 0.5604], ["Y", 0.9654, 0.0376, 0.6583], ["O", 0.1073, 0.327, 0.7305], ["Y", 0.3736, 0.5933, 0.0537], ["Mg", 0.2173, 0.4401, 0.7715], ["Y", 0.1919, 0.0599, 0.1486], ["O", 0.7475, 0.6479, 0.2106], ["Y", 0.0125, 0.7288, 0.6806], ["O", 0.4499, 0.4121, 0.0127], ["Mg", 0.9522, 0.5381, 0.4084], ["O", 0.0404, 0.0899, 0.8289], ["O", 0.0266, 0.898, 0.5532], ["Mg", 0.6102, 0.3163, 0.0525], ["O", 0.423, 0.7044, 0.6825], ["O", 0.15, 0.9603, 0.3183], ["Mg", 0.512, 0.9291, 0.4656], ["O", 0.1759, 0.828, 0.7393], ["O", 0.77, 0.2966, 0.7088], ["O", 0.9854, 0.6697, 0.2835], ["O", 0.821, 0.8798, 0.2796], ["O", 0.6818, 0.8379, 0.5071], ["O", 0.2127, 0.2161, 0.2735], ["Mg", 0.5065, 0.7835, 0.808], ["O", 0.5199, 0.1266, 0.6253], ["O", 0.234, 0.6306, 0.9261], ["O", 0.9276, 0.6844, 0.5145], ["Y", 0.4873, 0.6122, 0.5331], ["O", 0.1914, 0.7431, 0.4513], ["Mg", 0.9896, 0.0211, 0.9781], ["Mg", 0.3573, 0.2869, 0.9166], ["Mg", 0.4571, 0.8781, 0.0602], ["Y", 0.2241, 0.99, 0.8318], ["O", 0.6593, 0.5902, 0.4335], ["O", 0.505, 0.6393, 0.9159], ["Mg", 0.6253, 0.1833, 0.3389], ["Y", 0.8798, 0.7521, 0.1304], ["O", 0.039, 0.1632, 0.0665], ["Mg", 0.4488, 0.1002, 0.1427], ["O", 0.4005, 0.898, 0.8913], ["Mg", 0.1652, 0.7641, 0.0194], ["O", 0.6331, 0.9066, 0.7934], ["O", 0.0656, 0.4247, 0.1223], ["O", 0.7848, 0.0573, 0.5684], ["Mg", 0.1456, 0.22, 0.6115], ["Y", 0.5215, 0.0677, 0.8479], ["O", 0.4709, 0.7691, 0.4029], ["Mg", 0.2147, 0.3218, 0.1168], ["O", 0.7775, 0.7044, 0.9633], ["O", 0.8683, 0.4021, 0.2849], ["Y", 0.9178, 0.3054, 0.1192], ["O", 0.2809, 0.2305, 0.51], ["O", 0.7619, 0.2199, 0.0491], ["Y", 0.4217, 0.3213, 0.6059], ["O", 0.1395, 0.9341, 0.0054], ["Mg", 0.6769, 0.1874, 0.6135], ["O", 0.3487, 0.1366, 0.7883], ["O", 0.6068, 0.4527, 0.1827], ["O", 0.1957, 0.3698, 0.9378], ["Mg", 0.2057, 0.5741, 0.5125], ["Mg", 0.4578, 0.3796, 0.193], ["Mg", 0.0746, 0.2479, 0.8956], ["O", 0.2543, 0.7093, 0.1651], ["O", 0.7043, 0.5963, 0.6872], ["O", 0.1698, 0.585, 0.6791], ["Y", 0.7326, 0.0446, 0.1404], ["O", 0.1178, 0.4782, 0.4024], ["O", 0.3453, 0.9693, 0.4821], ["O", 0.6004, 0.0032, 0.3352], ["Y", 0.0559, 0.5171, 0.9448]]}, "notes_on_the_results": {"known_limit": "Against 12 measured cases on GaN and SiC, ten of this method's conduction edges were within about 0.8 eV, as often high as low. MgO's was about 3 eV too low, and that of an oxide of Al and Ti 1.5 eV too high. So a change in the barrier for electrons between insulators was no better than predicting none. "}, "run_times": ["r²SCAN and HSE06 on the channel's crystal in our DFT code (4 atoms): 11 s on 16 vCPUs (Intel Xeon).", "melt, quench and vibrations of the glass with PET-MAD, 6 runs (110 atoms): 3,032 to 3,095 s each on 4 vCPUs (AMD EPYC).", "r²SCAN relaxation of the glass in our DFT code, 6 runs (110 atoms): 83 to 278 s each on 16 vCPUs (AMD EPYC, Intel Xeon).", "levels of the glass in our DFT code, once with HSE06 and twice with dielectric-dependent PBE0, 6 runs (110 atoms): 227 to 669 s each on 16 vCPUs (AMD EPYC, Intel Xeon).", "melt and quench of the insulator on the channel with PET-MAD, 10 runs (298 atoms): 686 to 2,311 s each on 16 vCPUs (AMD EPYC, Intel Xeon).", "r²SCAN relaxation of the stack in our DFT code, 10 runs (388 atoms): 307 to 519 s each on 16 vCPUs (AMD EPYC, Intel Xeon)."]}